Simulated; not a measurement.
{"material": "Fm-3m HoAs(100) on Pm-3n W(100)", "family": "joints between two conductors", "design": {"substrate": "W Pm-3n", "film": "HoAs", "fit": 1}, "method": "One abrupt interface between two stoichiometric slabs in vacuum, at 0 K, with the film strained to the substrate. Indices are on the axes of each space group's standard setting. Each crystal was relaxed beforehand in r²SCAN+rVV10 in VASP. The learned potential PET-MAD ranked its faces and endings, and with D3 chose the arrangement, and but for magnetic metals and some other magnets set the film's thinning and inner displacements and each slab's far face, which DFT holds as they are. r²SCAN+rVV10 in our DFT code (PAW, 480 eV, dipole correction) relaxed up to 6 Å on each side of the interface, and the same atoms of each slab alone, for up to three pairs of endings. The values are those of the pair with the highest work of separation less the cost of its two cuts, which is the potential's less what the bare slabs gain in DFT.", "check_against_measurements": {"summary": "The works were compared with published values for 30 pairs. The 6 pairs of solid elements, whose values rest on estimated surface energies, were 0.27 J/m² off (root mean square), but the 24 of a metal on a carbide, nitride or boride, mostly measured as liquid drops and then raised by 28% (the median by which the solid metals' calculated surface energies exceed their liquids' measured surface tensions), were 1.3 J/m² too high on average, and their differences hardly beat predicting none (1.15 against 1.26 J/m²). The work functions of 41 faces, nearly all of elements, were 0.31 eV off, and 0.11 eV too low on average. Works between other compounds, and the distance, are unchecked. About a fifth of the library was added after this comparison: most of its magnets, ordered alloys and semimetals, every crystal of over 24 atoms, and those with Pr, Nd or a noble gas.", "properties": {"work of separation": {"bar": "missed, with an error in a change of 1.18 J/m², against a bar of 0.45 and 1.44 for predicting no change", "least_change_taken_as_resolved": "1.45 J/m²"}, "contact potential": {"bar": "missed, with an error in a change of 0.41 eV, against a bar of 0.30 and 0.82 for predicting no change", "least_change_taken_as_resolved": "0.45 eV"}}}, "known_limit": "Where our DFT code holds a lanthanide's 4f shell in the core, it uses pslibrary's PAW files with an added f projector. That projector was set by agreement with VASP, so a repeat in VASP isn't wholly independent.", "warnings": ["The 4f electrons of Ho are held in the core, as for a trivalent atom, by pslibrary's PAW files with an added f projector that was set by agreement with VASP.", "Nothing tests how far the two crystals would react in time, or whether this interface could be grown. Other faces, endings or oxygen contents can give very different values."], "caution": "Some of these results are doubtful; see the notes after them.", "substrate": {"formula": "W", "space_group": "Pm-3n", "lattice_lengths_A": [5.037, 5.037, 5.037], "face": "(100)", "cells_in_the_ending": 1, "outer_planes_before_relaxing": "W₃, W at 1.3 Å, W₃ at 2.5 Å", "bare_work_function_eV": 5.13}, "film": {"formula": "HoAs", "space_group": "Fm-3m", "lattice_lengths_A": [5.763, 5.763, 5.763], "face": "(100)", "cells_in_the_ending": 1, "outer_planes_before_relaxing": "HoAs, HoAs at 2.9 Å", "on_the_relaxed_bare_face": "each element's outermost atom lies at a depth of 0.0 Å for As and 0.2 Å for Ho", "note": "The lattice lengths are the unstrained crystal's, and the bare levels the strained film's.", "bare_work_function_eV": 4.0}, "fit": "8 cells of HoAs(100) on 5 of W(100), with [010] along [012], in 126.9 Å² and 164 atoms; the film is strained by −2.3% and −2.3% in the plane and +0.8% along its normal", "values": {"work_of_separation_J_per_m2": 2.58, "shortest_distance_across_A": 2.52, "contact_potential_eV": -1.13}, "standard_errors": {}, "definitions": {"work_of_separation_J_per_m2": "The energy to part the interface into two relaxed slabs, with the film still strained.", "shortest_distance_across_A": "The shortest distance between an atom of the substrate and one of the film.", "contact_potential_eV": "The film's work function less the substrate's, on the bare faces that join."}, "search": ["the learned potential PET-MAD, with D3's dispersion, relaxed 32 placings of 2 pairs of endings, and has a work of separation of 2.65 J/m² for this one", "W ends, before relaxing and in one cell of its face, in W₃, W at 1.3 Å, W₃ at 2.5 Å", "HoAs ends, before relaxing and in one cell of its face, in HoAs, HoAs at 2.9 Å", "the potential has no spin, and was given Y in place of Ho"], "other_endings": ["in the same DFT with W ending in W, W₃ at 1.3 Å, W at 2.5 Å, which ranks 0.38 J/m² behind: contact potential −0.40 eV and work of separation 2.17 J/m², with a bare work function of 4.40 eV for W and As–W nearest across (its joined cell's furthest atom, of As, moved 0.61 Å)"], "bonding": "shortest distance across 2.52 Å (As–W, the film's atom first); contacts within 1.17 times their covalent radii and 0.7 Å of both atoms' shortest: As–W 15.0 per nm² at 2.52–3.04 Å, Ho–W 13.4 per nm² at 2.92–3.78 Å", "structure": {"cell_A": [[5.037, 10.074, 0.0], [-10.074, 5.037, 0.0], [0.0, 0.0, 35.84]], "symbols": "W W W W W W W W W W W W W W W W W W W W W W W W W W W W W W W W W W W W W W W W W W W W W W W W W W W W W W W W W W W W W W W W W W W W W W W W W W W W W W W W W W W W W W W W W W W W W W W W W W W W Ho As Ho As Ho As Ho As Ho As Ho As Ho As Ho As Ho As Ho As Ho As Ho As Ho As Ho As Ho As Ho As Ho As Ho As Ho As Ho As Ho As Ho As Ho As Ho As Ho As Ho As Ho As Ho As Ho As Ho As Ho As Ho As", "substrate_atoms": 100, "positions_from_the_learned_potential_A": [[-5.04, 7.55, 6.7], [-5.04, 5.04, 7.67], [-2.52, 6.29, 7.91], [-2.52, 8.82, 7.91], [-5.04, 7.55, 9.08], [-2.52, 7.56, 10.35], [-3.78, 5.04, 10.33], [-1.25, 5.04, 10.33], [-5.04, 7.55, 11.62], [-5.04, 5.04, 12.86], [-2.52, 6.3, 12.86], [-2.52, 8.81, 12.86], [-5.06, 7.54, 14.19], [-2.54, 7.58, 15.31], [-3.79, 5.03, 15.34], [-1.25, 5.05, 15.32], [-5.07, 7.49, 16.82], [-5.02, 4.82, 18.01], [-2.6, 6.33, 17.65], [-2.6, 8.83, 17.76], [-5.04, 12.59, 6.7], [-5.04, 10.07, 7.67], [-2.52, 11.32, 7.91], [-7.55, 3.79, 7.91], [-5.04, 12.59, 9.08], [-2.52, 12.59, 10.35], [-3.78, 10.07, 10.33], [-1.25, 10.07, 10.33], [-5.04, 12.59, 11.62], [-5.04, 10.07, 12.86], [-2.52, 11.33, 12.86], [-2.52, 13.85, 12.86], [-5.04, 12.59, 14.12], [-2.5, 12.63, 15.28], [-3.81, 10.05, 15.33], [-1.25, 10.07, 15.32], [-5.01, 12.58, 16.66], [-4.98, 10.11, 17.93], [-2.45, 11.35, 17.47], [-2.53, 13.82, 17.82], [-0.01, 2.52, 6.7], [-10.07, 5.04, 7.67], [-7.55, 6.29, 7.91], [-7.55, 8.82, 7.91], [-0.0, 2.52, 9.08], [-7.56, 7.56, 10.35], [-8.82, 5.04, 10.33], [-6.28, 5.04, 10.33], [0.0, 2.52, 11.62], [0.0, 0.0, 12.86], [-7.56, 6.3, 12.86], [-7.56, 8.81, 12.86], [0.02, 2.53, 14.18], [-7.56, 7.55, 15.39], [-8.81, 5.05, 15.36], [-6.28, 5.02, 15.41], [0.0, 2.56, 16.8], [4.96, 10.04, 17.92], [-7.62, 6.28, 17.79], [-7.53, 8.8, 17.79], [-0.01, 7.55, 6.7], [0.0, 5.04, 7.67], [2.52, 6.29, 7.91], [2.52, 8.82, 7.91], [-0.0, 7.55, 9.08], [2.52, 7.56, 10.35], [1.25, 5.04, 10.33], [-6.28, 10.07, 10.33], [0.0, 7.55, 11.62], [-0.0, 5.04, 12.86], [2.52, 6.3, 12.86], [2.52, 8.81, 12.86], [0.0, 7.56, 14.17], [2.51, 7.52, 15.31], [1.25, 5.05, 15.39], [-6.3, 10.06, 15.38], [-0.06, 7.64, 16.8], [0.0, 5.22, 17.88], [2.52, 6.31, 17.86], [2.48, 8.8, 17.51], [-0.01, 12.59, 6.7], [0.0, 10.07, 7.67], [2.52, 11.32, 7.91], [-2.52, 3.79, 7.91], [-0.0, 12.59, 9.08], [-2.52, 2.52, 10.35], [1.25, 10.07, 10.33], [3.79, 10.07, 10.33], [0.0, 12.59, 11.62], [-0.0, 10.07, 12.86], [2.52, 11.33, 12.86], [-2.52, 3.78, 12.86], [-5.03, 2.52, 14.16], [-2.5, 2.51, 15.31], [1.25, 10.08, 15.32], [3.81, 10.09, 15.34], [0.06, 12.55, 16.8], [-0.0, 10.07, 18.0], [-2.48, 1.25, 17.76], [-2.42, 3.75, 17.65], [-0.14, 10.07, 28.98], [-2.66, 11.33, 29.14], [-2.66, 11.33, 26.16], [-0.14, 10.07, 26.13], [-0.14, 10.07, 23.28], [-2.65, 11.39, 23.23], [-2.58, 11.44, 20.36], [-0.16, 10.06, 20.51], [-2.66, 5.04, 28.98], [-5.18, 6.29, 29.14], [-5.17, 6.29, 26.16], [-2.66, 5.03, 26.13], [-2.67, 5.03, 23.16], [-5.15, 6.34, 23.19], [-5.14, 6.62, 20.27], [-2.77, 5.03, 19.95], [1.12, 6.29, 28.98], [-1.4, 7.55, 29.14], [-1.4, 7.55, 26.16], [1.12, 6.29, 26.13], [1.08, 6.25, 23.2], [-1.41, 7.54, 23.21], [-1.35, 7.55, 20.28], [1.05, 6.13, 20.17], [-5.18, 12.59, 28.98], [2.38, 8.81, 29.14], [2.38, 8.81, 26.16], [-5.18, 12.59, 26.13], [-5.18, 12.6, 23.34], [2.37, 8.76, 23.24], [2.25, 8.71, 20.4], [-5.33, 12.58, 19.23], [-1.4, 1.26, 28.98], [-3.92, 2.52, 29.14], [-3.92, 2.52, 26.16], [-1.4, 1.26, 26.13], [-1.42, 1.22, 23.2], [-3.9, 2.52, 23.19], [-3.94, 2.44, 20.22], [-1.38, 1.0, 20.19], [-7.7, 7.55, 28.98], [-0.14, 3.78, 29.14], [-0.14, 3.78, 26.16], [-7.7, 7.55, 26.13], [-7.7, 7.56, 23.23], [-0.17, 3.74, 23.16], [-0.21, 3.48, 20.22], [-7.71, 7.56, 20.2], [-3.92, 8.81, 28.98], [-6.43, 10.07, 29.14], [-6.43, 10.07, 26.16], [-3.92, 8.81, 26.13], [-3.89, 8.86, 23.2], [-6.44, 10.09, 23.33], [-6.47, 10.12, 20.56], [-3.85, 9.05, 20.18], [-6.44, 3.78, 28.98], [-8.95, 5.04, 29.14], [-8.95, 5.03, 26.16], [-6.44, 3.77, 26.13], [-6.39, 3.81, 23.2], [-8.94, 5.03, 23.33], [-8.88, 4.98, 20.57], [-6.33, 3.92, 20.19]], "relaxed_positions_A": [[-5.04, 7.55, 6.7], [-5.04, 5.04, 7.67], [-2.52, 6.29, 7.91], [-2.52, 8.82, 7.91], [-5.04, 7.55, 9.08], [-2.52, 7.56, 10.35], [-3.78, 5.04, 10.33], [-1.25, 5.04, 10.33], [-5.04, 7.55, 11.62], [-5.04, 5.04, 12.86], [-2.52, 6.3, 12.86], [-2.52, 8.81, 12.86], [-5.04, 7.54, 14.21], [-2.53, 7.56, 15.34], [-3.79, 5.03, 15.36], [-1.26, 5.04, 15.32], [-5.06, 7.52, 16.84], [-5.04, 4.88, 17.97], [-2.58, 6.3, 17.7], [-2.59, 8.81, 17.78], [-5.04, 12.59, 6.7], [-5.04, 10.07, 7.67], [-2.52, 11.32, 7.91], [-7.55, 3.79, 7.91], [-5.04, 12.59, 9.08], [-2.52, 12.59, 10.35], [-3.78, 10.07, 10.33], [-1.25, 10.07, 10.33], [-5.04, 12.59, 11.62], [-5.04, 10.07, 12.86], [-2.52, 11.33, 12.86], [-2.52, 13.85, 12.86], [-5.04, 12.59, 14.14], [-2.5, 12.62, 15.28], [-3.8, 10.06, 15.34], [-1.25, 10.06, 15.32], [-4.98, 12.58, 16.7], [-4.95, 10.17, 17.95], [-2.43, 11.33, 17.48], [-2.5, 13.82, 17.79], [-0.01, 2.52, 6.7], [-10.07, 5.04, 7.67], [-7.55, 6.29, 7.91], [-7.55, 8.82, 7.91], [-0.0, 2.52, 9.08], [-7.56, 7.56, 10.35], [-8.82, 5.04, 10.33], [-6.28, 5.04, 10.33], [0.0, 2.52, 11.62], [0.0, 0.0, 12.86], [-7.56, 6.3, 12.86], [-7.56, 8.81, 12.86], [0.01, 2.52, 14.2], [-7.55, 7.54, 15.39], [-8.81, 5.06, 15.37], [-6.29, 5.02, 15.41], [0.01, 2.55, 16.82], [4.94, 10.0, 17.94], [-7.63, 6.29, 17.8], [-7.52, 8.79, 17.79], [-0.01, 7.55, 6.7], [0.0, 5.04, 7.67], [2.52, 6.29, 7.91], [2.52, 8.82, 7.91], [-0.0, 7.55, 9.08], [2.52, 7.56, 10.35], [1.25, 5.04, 10.33], [-6.28, 10.07, 10.33], [0.0, 7.55, 11.62], [0.0, 5.04, 12.86], [2.52, 6.3, 12.86], [2.52, 8.81, 12.86], [-0.0, 7.55, 14.18], [2.52, 7.52, 15.32], [1.25, 5.04, 15.39], [-6.3, 10.06, 15.39], [-0.06, 7.62, 16.8], [0.03, 5.14, 17.8], [2.51, 6.31, 17.87], [2.49, 8.79, 17.52], [-0.01, 12.59, 6.7], [0.0, 10.07, 7.67], [2.52, 11.32, 7.91], [-2.52, 3.79, 7.91], [-0.0, 12.59, 9.08], [-2.52, 2.52, 10.35], [1.25, 10.07, 10.33], [3.79, 10.07, 10.33], [0.0, 12.59, 11.62], [0.0, 10.07, 12.86], [2.52, 11.33, 12.86], [-2.52, 3.78, 12.86], [-5.03, 2.52, 14.18], [-2.51, 2.51, 15.34], [1.25, 10.08, 15.32], [3.8, 10.08, 15.35], [0.06, 12.52, 16.81], [-0.01, 10.05, 18.01], [-2.48, 1.25, 17.77], [-2.45, 3.76, 17.71], [-0.2, 10.07, 28.93], [-2.72, 11.33, 29.09], [-2.72, 11.33, 26.12], [-0.2, 10.07, 26.09], [-0.2, 10.07, 23.26], [-2.72, 11.38, 23.21], [-2.64, 11.4, 20.39], [-0.22, 10.04, 20.51], [-2.72, 5.03, 28.93], [-5.24, 6.29, 29.09], [-5.24, 6.29, 26.12], [-2.72, 5.03, 26.09], [-2.73, 5.03, 23.17], [-5.22, 6.33, 23.21], [-5.24, 6.59, 20.36], [-2.9, 5.04, 20.03], [1.05, 6.29, 28.93], [-1.46, 7.55, 29.09], [-1.46, 7.55, 26.12], [1.06, 6.29, 26.09], [1.02, 6.24, 23.2], [-1.46, 7.53, 23.21], [-1.39, 7.52, 20.34], [1.02, 6.14, 20.14], [-5.24, 12.59, 28.93], [2.32, 8.81, 29.09], [2.32, 8.81, 26.12], [-5.24, 12.59, 26.09], [-5.24, 12.59, 23.35], [2.31, 8.76, 23.24], [2.2, 8.75, 20.45], [-5.48, 12.57, 19.32], [-1.46, 1.26, 28.93], [-3.98, 2.51, 29.09], [-3.98, 2.51, 26.12], [-1.46, 1.25, 26.09], [-1.48, 1.22, 23.19], [-3.97, 2.51, 23.17], [-4.01, 2.43, 20.24], [-1.4, 1.04, 20.2], [-7.76, 7.55, 28.93], [-0.2, 3.77, 29.09], [-0.2, 3.77, 26.12], [-7.76, 7.55, 26.09], [-7.76, 7.56, 23.23], [-0.23, 3.74, 23.19], [-0.29, 3.57, 20.3], [-7.78, 7.58, 20.2], [-3.98, 8.81, 28.93], [-6.5, 10.07, 29.09], [-6.5, 10.07, 26.12], [-3.98, 8.81, 26.09], [-3.95, 8.84, 23.2], [-6.49, 10.08, 23.3], [-6.5, 10.1, 20.58], [-3.91, 8.99, 20.17], [-6.5, 3.77, 28.93], [-9.02, 5.03, 29.09], [-9.02, 5.03, 26.12], [-6.5, 3.77, 26.09], [-6.45, 3.81, 23.2], [-9.01, 5.02, 23.3], [-8.91, 5.02, 20.59], [-6.41, 3.89, 20.18]], "largest_force_eV_per_A": 0.045}, "notes_on_the_results": {"warnings": ["HoAs has few states at its Fermi level, which its faces, strain or doping can therefore move, and it's calculated without spin–orbit coupling."]}, "run_times": ["structure search with the learned potential PET-MAD and D3 (164 atoms): 222 s on 16 vCPUs (AMD EPYC).", "r²SCAN+rVV10 relaxation of a slab in our DFT code, 5 runs (64 to 164 atoms): 52 to 1,201 s each on 16 vCPUs (AMD EPYC, Intel Xeon).", "r²SCAN+rVV10 single point of a slab in our DFT code, 2 runs (164 atoms): 409 to 607 s each on 60 vCPUs (Intel Xeon).", "r²SCAN+rVV10 single point of a slab in our DFT code, 3 runs (64 to 100 atoms): 49 to 235 s each on 16 vCPUs (AMD EPYC)."]}